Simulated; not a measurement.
{"formula": "Cs3Tb2DyS6", "space_group": "C2/m", "property": "point defect", "of": {"defect": "F on S's site", "site": ["S", "4i", 0.2291, 0, 0.6835]}, "method": {"name": "HSE06 supercell at one k-point, with the atoms held where r²SCAN+rVV10 left them after a search in PBEsol, and corrected for its size", "program": "VASP 6.6.1, with our DFT code for the band gap and the permittivities, and pydefect 0.10.1 for the correction"}, "notes": ["Charges from +1 to −1 were calculated, in a supercell of 48 atoms whose images lie 11.7 Å apart. There, at one mean-value k-point, away from Γ, VASP relaxed eleven defect structures with PBEsol, and then, with r²SCAN+rVV10, the best at each charge that the defect held. A relaxation stops, often at its first step in the second functional, once it is predicted to gain under 4 meV more in the first or 8 meV in the second, and that gain is counted. One that runs out of steps may have up to 50 meV left. The size correction (after Kumagai and Oba) uses a static permittivity of 8.8 to 13.4 by axis. Of two sites it is on the one that is lowest at a charge of +1, by 0.00 eV in PBEsol. Its other charges were started only there, and on another site its levels may differ.", "Only the nearest neighbours are listed, so longer bonds may be left out.", "The remaining notes are on the crystal's structure and ground state.", "Tb and Dy are calculated as trivalent, with their 4f electrons held in the core, so those moments and levels are left out. Their PAW files are pslibrary's, regenerated with an added f projector that was set by agreement with VASP.", "The gap in r²SCAN+rVV10 is usually too narrow, but the 4f levels that are left out, above all Pr's and Tb's, can really lie inside a wide gap, and make the real one narrower still."], "caution": "Some of these results are doubtful; see the notes after them.", "values": {"host_band_gap_eV": 2.99, "stable_charges": [1, 0], "transition_levels": [{"charges": "+1/0", "above_valence_band_eV": 2.95, "below_conduction_band_eV": 0.05, "kind": "shallow donor"}]}, "structure": {"cell": {"a": 7.043, "b": 12.2, "c": 8.36, "beta": 106.31}, "sites": [["Cs", "2a", 0, 0, 0], ["Cs", "4g", 0, 0.3331, 0], ["Tb", "4h", 0, 0.1666, 0.5], ["Dy", "2d", 0, 0.5, 0.5], ["S", "4i", 0.2291, 0, 0.6835], ["S", "8j", 0.2271, 0.334, 0.6833]], "relaxed_in": "r²SCAN+rVV10", "starting_structure": "a calculated one from the Alexandria database"}, "ground_state": {"method": "r²SCAN+rVV10", "program": "our DFT code", "energy_above_hull_meV_per_atom": 3, "magnetic_order_without_4f_moments": "none"}, "notes_on_the_results": {"notes": ["VASP then ran HSE06 on two of the defect's structures and on the perfect cell, with the atoms held. Those are the states that were stable in r²SCAN or might become so, and the hybrid hasn't tested any other charge. The valence-band top is the perfect cell's highest level, moved by r²SCAN's step from its k-point to the true top, and the gap of 3.0 eV is HSE06's by our DFT code. The 4f electrons of Tb and Dy are held in the core, so any band edge, level or trapping that they would bring is left out.", "As the Fermi level rises through the gap, the defect's charge goes from +1 to 0. (+1/0) is shallow: no deeper state of its electron was found, and a hydrogen-like model with a calculated band mass of 0.46 free-electron masses binds it by roughly 0.047 eV. No negative state was found to be stable in the gap.", "Counting from the valence-band top, the study from r²SCAN+rVV10's energies, in the same gap, has (+1/0) shallow, about 0.047 eV from the conduction-band bottom by a hydrogen-like model.", "At a charge of +1, it has 2 Tb at 2.48 Å and 1 Dy at 2.55 Å, where S had 1 Dy at 2.76 Å, 2 Tb at 2.77 Å and 3 Cs at 3.46 Å (of which 3 Cs are now 3.98 Å away), and lies 0.6 Å off the site.", "In HSE06 some of the charge is in a band at a charge of 0, so that state is left out.", "At a charge of −1 the extra electrons spread widely from each of the search's usual starting structures that settled in PBEsol, whose conduction band lies too low. So four distorted starting structures were relaxed again at a k-point where that band lies 0.34 eV higher. None gave a settled structure with those electrons localised in the gap. A DX centre isn't ruled out.", "These further numbers aren't settled. A state at a charge of 0 isn't counted, since some of the charge is in a band. If it is counted, then by HSE06's own states, at +1 and 0, (+1/0) lies 0.04 eV inside the conduction band. The energy of so spread an electron depends on the cell. At its one k-point, the perfect crystal's lowest empty level lies 0.28 eV above the conduction-band bottom, and the electron gains up to 0.09 eV by exchange with itself.", "A shallow level's depth isn't the hybrid's own, since the model takes its mass and permittivity from the study in r²SCAN. HSE06 often makes so wide a gap too narrow, by a few tenths of an eV or, in the widest, by over 2 eV, so levels may lie further from one edge or both than is given, and one just inside the true gap may be missed."], "on_the_method": {"known_error": "Twenty donors' levels were 0.13 eV from measured ones on average, but the eight deeper than 0.1 eV were 0.3 off and the worst 1.2."}}, "run_times": {"this_property": ["Our DFT code, r²SCAN single point, 2 runs (12 atoms): 14 s (30 k-points) and 31 s (108 k-points) on 4 vCPUs (Intel Xeon).", "Our DFT code, r²SCAN single point with band energies, 2 runs (12 atoms, 30 k-points): 10 s (bands at 51 k-points) and 17 s (bands at 77 k-points) on 16 vCPUs (Intel Xeon).", "Our DFT code, r²SCAN single point with band energies, 2 runs (12 atoms): 23 s (4×4×4 k-mesh, bands at 4 k-points) and 28 s (30 k-points, bands at 36 k-points) on 4 vCPUs (Intel Xeon).", "Our DFT code, HSE06 single point with band energies (12 atoms, 30 k-points, bands at 3 k-points): 3.1 min on 16 vCPUs (Intel Xeon).", "Our DFT code, r²SCAN DFPT Γ-point phonons, permittivity and Born charges with their ground state (12 atoms, 48 k-points, 4×4×4 k-mesh for the field's response in a reduced basis, 288-point k-mesh for the sum of the electric susceptibility): 9.8 min on 16 vCPUs (Intel Xeon).", "pydefect, finite-size charge corrections, 11 runs: 1 to 2 s each on 4 vCPUs (AMD EPYC), summing to 12 s.", "Its runs, timed or not, include those on the perfect crystal, and the semilocal search for the defect's structures."]}}